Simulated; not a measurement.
{"material": "amorphous SiO₂/largely crystalline HfO₂ with an oxide layer of 50% Sm and 50% Ti", "family": "dipole layers between amorphous silica and largely crystalline hafnia", "design": {"dopant": "Ti", "codopant": "Sm", "share": 50}, "added_cations_1e14_per_cm2": {"Sm": 3.63, "Ti": 3.63}, "method": "Learned potentials made this structure. NEP89 quenched the two films, and PET-MAD relaxed them, and then, with every mass set to 25 u, melted the middle of the stack at 5000 K, held it at 3200 K for 4.5 ps, cooled it to 1400 K in 9 ps and then to 100 K, and relaxed it. r²SCAN in our DFT code at 500 eV (PAW, Γ point, dipole correction) then relaxed it for up to 12 steps, towards 0.12 eV/Å. Atoms tagged 0 stayed where the potentials put them, and those tagged 2 moved as one body. The undoped stacks' and crystalline oxides' values were calculated beforehand in our DFT code, with the same PAW files. A threshold shift is the vacuum step of a blank, which is the same stack with a layer of HfO₂, less this stack's. The learned potential is poor for open 4f shells, so it melted Y in place of Sm, and only the DFT relaxation tells the two apart. There Sm is trivalent, with its 4f electrons held in the core, so their levels are left out of the gap.", "check_against_measurements": "This method missed its check: for six elements, differences between mean shifts were 0.32 V off, where 0.25 was allowed and predicting no change gives 0.44. That supports a large change's direction, and not its size. The other quantities are unchecked. No measured shift was compared for Sm. Measured with Ti alone, in other stacks: about +0.25 V for 1 nm of its oxide (Maeng et al., Applied Physics Letters 96, 082905, 2010).", "limits": "There is no silicon channel, gate metal or fixed charge, and the layer was put at the interface by hand. The potentials have no explicit long-range electrostatics. PET-MAD's energies favour large dipoles more than r²SCAN's do, so it probably exaggerates differences between layers. The slab's free faces can set its gap. The melt's height is fixed by an assumed volume for each oxide, which the added thickness mostly repeats.", "note": "This is one small glass. Its step scatters from glass to glass by 0.6 to 1.2 V, depending on the layer, so only the mean of many is a prediction. A state's shares are as our DFT code divides it among the atoms, and another division would give other shares.", "caution": "Some of these results are doubtful; see the notes after them.", "zero_of_the_shifts": "The blank only adds HfO₂ to HfO₂, which should shift nothing, yet its vacuum step lies 0.26 ± 0.05 V from that of the stack with no layer, for an unknown cause. So the zero of these shifts is unsure by about that much, and those from the blank were mostly more negative than the measured ones. This layer's mean shift is negative from the blank and positive from the stack with no layer, so the calculation doesn't show which way it moves a threshold.", "threshold_shift_of_all_cells_V": {"mean": -0.202, "standard_error": 0.065, "cells": 126, "mean_from_the_stack_with_no_layer": 0.062}, "r2SCAN": {"vacuum_step_hafnia_less_silica_eV": -0.548, "slab_gap_eV": 3.104, "highest_filled_state_shares": {"O": 0.96, "Si": 0.0, "Hf": 0.04, "Ti": 0.0, "Sm": 0.0}, "lowest_empty_state_shares": {"O": 0.23, "Si": 0.02, "Hf": 0.01, "Ti": 0.73, "Sm": 0.02}, "threshold_shift_V": -1.001, "largest_force_left_eV_per_angstrom": 0.109, "dopants": {"Sm": {"effective_coordination_number": 5.44, "oxygen_bond_angstrom": 2.344, "share_of_its_oxygens_on_Si": 0.39, "share_of_its_oxygens_on_Hf": 0.57}, "Ti": {"effective_coordination_number": 4.26, "oxygen_bond_angstrom": 1.854, "share_of_its_oxygens_on_Si": 0.5, "share_of_its_oxygens_on_Hf": 0.39}}, "Si_O_Si_bridges": 41, "oxygens_on_one_Si": 14, "O_O_bonds": 0}, "structure_from_the_learned_potentials": {"cell_angstrom": [10.5, 10.5, 29.0], "elements": "O O Si O O O O O O O Si O O O Si Si O O Si Si O O Si Si O O Si O Si Si O Si Si Si Si Si O Si Si O Si O Si O O O O O Si O O O O O O Si O O O O O O O Si O O Si O O O O O Hf O O Hf O O O O O Hf Hf Hf O Hf O O O O Hf O O O Hf O O Hf Hf O O O O O O O Hf O O O Hf Hf Hf O O O O O O O O Hf O O O Hf Hf Hf O Hf O Hf O O Hf O O O O Hf Hf Hf O O O Ti O O O O Ti O Ti O Sm Ti Sm O Sm O Sm O O O O O", "tags": "0101110100101101000010010111110001110000000001010000111101111101111110002112122122111122222122111122112112122111211221212211211212222112112212211111111111111111111111", "positions_angstrom": [[8.918, 8.432, 8.249], [3.565, 0.175, 12.224], [9.775, 1.052, 7.015], [7.935, 10.031, 9.968], [9.895, 8.163, 10.661], [5.692, 0.571, 10.86], [4.837, 8.443, 7.847], [5.199, 0.754, 16.265], [6.283, 1.078, 8.463], [0.777, 1.049, 6.428], [6.325, 7.568, 11.746], [5.702, 6.305, 5.419], [0.32, 0.412, 10.997], [4.399, 6.559, 9.723], [7.134, 6.383, 6.291], [10.117, 0.453, 12.47], [3.78, 4.45, 5.164], [2.109, 9.531, 5.303], [1.842, 8.138, 6.145], [5.511, 2.351, 7.817], [6.984, 7.953, 13.198], [2.535, 3.349, 7.117], [4.111, 5.93, 5.814], [8.003, 3.746, 10.268], [6.579, 3.515, 7.594], [1.556, 8.764, 12.166], [0.487, 1.463, 9.776], [2.989, 5.634, 11.786], [8.993, 3.19, 17.802], [8.557, 8.537, 9.829], [4.159, 5.885, 7.438], [8.142, 3.76, 7.317], [2.794, 3.078, 8.687], [10.203, 3.351, 11.896], [2.934, 5.901, 10.194], [0.783, 7.614, 11.328], [8.94, 2.442, 6.716], [2.239, 0.499, 6.001], [9.228, 8.556, 6.658], [8.087, 7.658, 5.889], [5.133, 6.892, 8.282], [8.111, 5.044, 6.291], [3.501, 2.99, 5.853], [4.367, 2.756, 8.886], [4.866, 2.257, 6.343], [0.221, 2.901, 10.452], [2.849, 6.98, 5.496], [6.563, 4.395, 10.595], [3.508, 9.333, 8.176], [3.264, 0.193, 7.282], [6.653, 6.576, 7.833], [2.259, 8.384, 7.714], [7.365, 7.57, 10.491], [0.474, 6.498, 12.51], [1.695, 6.976, 10.117], [4.481, 10.033, 11.056], [0.204, 7.961, 6.201], [2.536, 4.489, 9.475], [7.817, 2.121, 10.374], [5.586, 6.154, 12.188], [5.107, 8.607, 11.509], [9.62, 2.041, 12.715], [8.663, 4.085, 8.827], [6.969, 0.815, 9.915], [3.585, 9.777, 9.723], [9.001, 4.322, 11.445], [5.927, 4.512, 12.102], [1.952, 1.771, 9.167], [0.708, 0.354, 13.68], [9.102, 10.183, 6.406], [2.8, 1.732, 5.07], [9.939, 0.973, 8.635], [10.326, 8.055, 23.503], [2.846, 7.62, 19.466], [3.102, 4.87, 18.232], [6.826, 2.807, 23.505], [4.351, 3.342, 16.237], [1.579, 4.1, 23.877], [3.326, 1.332, 22.116], [4.879, 5.367, 20.272], [10.324, 9.306, 21.919], [3.326, 2.806, 23.503], [8.564, 0.014, 17.229], [10.461, 4.312, 19.814], [6.428, 6.07, 18.369], [4.078, 9.683, 16.058], [8.576, 1.661, 23.93], [3.326, 6.583, 22.118], [6.827, 6.582, 22.117], [8.574, 9.35, 23.877], [8.576, 5.47, 22.405], [8.632, 0.081, 20.295], [10.327, 6.584, 22.114], [1.575, 1.659, 23.928], [7.136, 7.372, 16.918], [7.85, 8.844, 18.172], [1.646, 5.205, 20.327], [10.474, 0.866, 19.738], [3.326, 8.056, 23.504], [5.075, 1.66, 23.929], [1.698, 0.042, 20.291], [9.981, 4.463, 17.842], [10.325, 1.333, 22.117], [3.139, 9.859, 17.725], [3.999, 6.668, 16.601], [5.076, 6.91, 23.929], [6.669, 4.547, 19.644], [6.825, 9.305, 21.921], [10.325, 4.057, 21.923], [9.191, 2.053, 16.683], [4.287, 6.648, 18.609], [3.146, 3.742, 19.846], [6.827, 8.055, 23.504], [1.386, 2.703, 19.686], [5.89, 8.526, 15.802], [5.072, 4.101, 23.878], [8.572, 4.102, 23.879], [7.405, 3.612, 17.866], [6.826, 1.333, 22.117], [5.014, 0.145, 20.291], [8.578, 6.909, 23.93], [5.076, 0.22, 22.404], [8.557, 5.12, 20.246], [8.828, 7.389, 16.003], [3.326, 4.056, 21.919], [5.749, 2.337, 17.289], [6.744, 9.804, 19.685], [1.574, 0.22, 22.402], [6.975, 0.81, 18.25], [5.076, 5.47, 22.405], [5.075, 9.35, 23.878], [8.574, 0.221, 22.404], [6.825, 4.055, 21.921], [8.83, 10.028, 12.65], [3.363, 9.477, 19.657], [1.574, 9.35, 23.875], [6.138, 0.294, 13.641], [9.309, 2.554, 19.303], [3.326, 9.304, 21.92], [10.326, 2.806, 23.505], [2.89, 4.723, 16.186], [1.575, 5.47, 22.405], [1.574, 6.91, 23.929], [10.359, 0.054, 18.007], [3.082, 0.498, 14.804], [7.386, 4.248, 14.944], [6.672, 2.675, 15.389], [9.205, 4.27, 14.959], [4.9, 3.391, 12.532], [0.836, 3.839, 12.954], [7.444, 9.719, 13.877], [1.633, 3.282, 15.853], [1.989, 5.332, 13.28], [6.613, 5.794, 15.562], [4.936, 6.885, 14.499], [2.439, 9.85, 13.423], [4.764, 1.936, 14.205], [5.084, 3.07, 19.134], [0.076, 2.392, 14.938], [3.376, 8.532, 14.364], [9.819, 6.325, 14.519], [1.332, 5.88, 14.974], [8.42, 10.197, 15.333], [7.136, 4.459, 13.2], [3.577, 5.132, 14.256], [5.305, 8.455, 18.98]]}, "structure_after_r2SCAN": {"cell_angstrom": [10.5, 10.5, 29.0], "elements": "O O Si O O O O O O O Si O O O Si Si O O Si Si O O Si Si O O Si O Si Si O Si Si Si Si Si O Si Si O Si O Si O O O O O Si O O O O O O Si O O O O O O O Si O O Si O O O O O Hf O O Hf O O O O O Hf Hf Hf O Hf O O O O Hf O O O Hf O O Hf Hf O O O O O O O Hf O O O Hf Hf Hf O O O O O O O O Hf O O O Hf Hf Hf O Hf O Hf O O Hf O O O O Hf Hf Hf O O O Ti O O O O Ti O Ti O Sm Ti Sm O Sm O Sm O O O O O", "tags": "0101110100101101000010010111110001110000000001010000111101111101111110002112122122111122222122111122112112122111211221212211211212222112112212211111111111111111111111", "positions_angstrom": [[8.918, 8.432, 8.249], [3.574, 0.194, 12.173], [9.775, 1.052, 7.015], [7.977, 10.055, 9.952], [9.933, 8.202, 10.649], [5.724, 0.524, 10.855], [4.837, 8.443, 7.847], [5.229, 0.931, 16.267], [6.283, 1.078, 8.463], [0.777, 1.049, 6.428], [6.387, 7.584, 11.728], [5.702, 6.305, 5.419], [0.302, 0.425, 11.007], [4.411, 6.556, 9.72], [7.134, 6.383, 6.291], [10.08, 0.441, 12.477], [3.78, 4.45, 5.164], [2.109, 9.531, 5.303], [1.842, 8.138, 6.145], [5.511, 2.351, 7.817], [7.029, 7.999, 13.167], [2.535, 3.349, 7.117], [4.111, 5.93, 5.814], [7.994, 3.742, 10.266], [6.579, 3.515, 7.594], [1.61, 8.764, 12.143], [0.464, 1.481, 9.79], [3.025, 5.8, 11.804], [8.99, 3.358, 17.864], [8.592, 8.564, 9.828], [4.159, 5.885, 7.438], [8.142, 3.76, 7.317], [2.794, 3.078, 8.687], [10.175, 3.358, 11.917], [2.937, 5.922, 10.192], [0.817, 7.63, 11.304], [8.94, 2.442, 6.716], [2.239, 0.499, 6.001], [9.228, 8.556, 6.658], [8.087, 7.658, 5.889], [5.133, 6.892, 8.282], [8.111, 5.044, 6.291], [3.501, 2.99, 5.853], [4.367, 2.756, 8.886], [4.866, 2.257, 6.343], [0.154, 2.92, 10.449], [2.849, 6.98, 5.496], [6.536, 4.383, 10.493], [3.508, 9.333, 8.176], [3.264, 0.193, 7.282], [6.653, 6.576, 7.833], [2.259, 8.384, 7.714], [7.396, 7.595, 10.456], [0.478, 6.496, 12.451], [1.692, 6.982, 10.069], [4.499, 10.007, 11.051], [0.204, 7.961, 6.201], [2.55, 4.494, 9.494], [7.813, 2.121, 10.381], [5.717, 6.129, 12.138], [5.109, 8.574, 11.532], [9.612, 2.034, 12.722], [8.663, 4.085, 8.827], [6.983, 0.813, 9.909], [3.596, 9.755, 9.721], [8.931, 4.311, 11.502], [5.743, 4.458, 11.923], [1.932, 1.795, 9.185], [0.705, 0.327, 13.661], [9.102, 10.183, 6.406], [2.8, 1.732, 5.07], [9.939, 0.973, 8.635], [10.356, 8.264, 23.482], [2.856, 7.808, 19.377], [3.122, 5.074, 18.206], [6.855, 3.016, 23.484], [4.411, 3.511, 16.24], [1.608, 4.309, 23.856], [3.356, 1.541, 22.094], [4.909, 5.597, 20.248], [10.354, 9.516, 21.898], [3.356, 3.015, 23.482], [8.576, 0.154, 17.208], [10.495, 4.534, 19.801], [6.484, 6.25, 18.31], [4.112, 9.896, 16.007], [8.606, 1.87, 23.908], [3.356, 6.792, 22.096], [6.857, 6.791, 22.096], [8.604, 9.559, 23.856], [8.606, 5.679, 22.383], [8.66, 0.262, 20.271], [10.357, 6.793, 22.092], [1.605, 1.868, 23.906], [7.172, 7.544, 16.85], [7.811, 9.008, 18.142], [1.676, 5.418, 20.301], [10.502, 1.037, 19.719], [3.356, 8.265, 23.483], [5.105, 1.869, 23.908], [1.739, 0.24, 20.258], [9.947, 4.655, 17.82], [10.355, 1.542, 22.096], [3.19, 10.055, 17.68], [4.178, 6.811, 16.549], [5.106, 7.119, 23.908], [6.706, 4.774, 19.651], [6.855, 9.514, 21.9], [10.355, 4.266, 21.902], [9.184, 2.229, 16.752], [4.328, 6.83, 18.586], [3.164, 3.944, 19.841], [6.857, 8.264, 23.483], [1.426, 2.913, 19.671], [6.028, 8.75, 15.661], [5.102, 4.31, 23.857], [8.602, 4.311, 23.858], [7.407, 3.75, 17.979], [6.856, 1.542, 22.096], [5.045, 0.344, 20.263], [8.608, 7.118, 23.908], [5.106, 0.428, 22.383], [8.587, 5.343, 20.236], [8.898, 7.74, 16.019], [3.355, 4.265, 21.898], [5.767, 2.488, 17.353], [6.767, 9.98, 19.686], [1.604, 0.429, 22.381], [7.01, 0.976, 18.242], [5.105, 5.679, 22.384], [5.105, 9.559, 23.856], [8.604, 0.43, 22.383], [6.855, 4.264, 21.9], [8.817, 9.994, 12.687], [3.391, 9.655, 19.623], [1.604, 9.56, 23.854], [6.186, 0.407, 13.646], [9.366, 2.753, 19.352], [3.356, 9.514, 21.899], [10.356, 3.015, 23.484], [2.928, 4.846, 16.188], [1.605, 5.679, 22.384], [1.604, 7.119, 23.908], [10.372, 0.229, 17.981], [3.111, 0.666, 14.727], [7.42, 4.287, 14.812], [6.784, 2.816, 15.558], [9.228, 4.319, 14.698], [4.532, 3.468, 12.13], [0.878, 3.835, 12.902], [7.421, 9.786, 13.997], [1.666, 3.419, 15.89], [2.01, 5.332, 13.251], [6.89, 5.954, 15.38], [4.956, 6.994, 14.379], [2.45, 9.926, 13.39], [4.828, 2.218, 14.121], [5.072, 3.271, 19.157], [0.119, 2.343, 14.987], [3.378, 8.672, 14.382], [9.803, 6.496, 14.506], [1.413, 6.004, 14.907], [8.505, 10.532, 15.278], [6.725, 4.012, 13.169], [3.62, 5.094, 14.22], [5.313, 8.625, 19.011]]}, "notes_on_the_results": {"known_limit": "Where our DFT code holds a lanthanide's 4f shell in the core, it uses pslibrary's PAW files with an added f projector. That projector was set by agreement with VASP, so a repeat in VASP isn't wholly independent. "}, "run_times": ["melt and quench of 2 cells with the learned potential PET-MAD, 64 runs (166 atoms): 2,433 to 7,972 s each on 4 vCPUs (AMD EPYC, Intel Xeon).", "r²SCAN relaxation in our DFT code, 128 runs (166 atoms): 126 to 1,040 s each on 16 vCPUs (AMD EPYC, Intel Xeon).", "HSE06 single point in our DFT code, 4 runs (166 atoms): 474 to 921 s each on 16 vCPUs (AMD EPYC)."]}